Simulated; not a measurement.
{"formula": "C6H13CdNO9", "space_group": "P2_1", "property": "relaxed structure and formation energy", "method": {"name": "r²SCAN+rVV10", "program": "dft", "known_error": "On molecular and organic crystals with hydrogen in our tests, none with a Hubbard U, it put 14 formation energies 0.1 eV per atom below their measured enthalpies, and made volumes 5% too small, on average. Its competing phases and elements may have used any of our builds. Put on one zero, their energies agreed within 0.13 meV per atom in nine of ten, but about one magnetic run in fifty ended in another state."}, "notes": ["The hull is built from a list of measured and predicted phases of these elements, in the same method. Most of those were relaxed by a learned potential and then loosely by DFT, which in a few left the potential's cell as it was.", "The formation energy leaves out zero-point energy, which matters with so much hydrogen, and in our tests those of compounds rich in N–H bonds lay 0.06 to 0.19 eV per atom below their measured enthalpies.", "An organic compound can lie far above the hull and still keep, since its bonds change only over high barriers.", "The groups are judged by their atoms' distances, and leave out bonds to metals.", "A label such as H1 counts that element's sites, in the structure's order.", "The formation energy is relative to N₂ molecules, H₂ molecules, hcp Cd, graphite and O₂ molecules.", "Our list of phases has no other structure of this formula, so none was compared.", "The gap in r²SCAN+rVV10 is typically 20 to 30% too narrow, by our tests."], "values": {"formation_energy_eV_per_atom": -0.845, "energy_above_hull_meV_per_atom": 82, "cohesive_energy_eV_per_atom": 4.46, "band_gap_eV": 5.14, "gap_is_direct": false, "least_direct_gap_eV": 5.19, "density_g_per_cm3": 2.27, "volume_Å3_per_atom": 8.67, "magnetic_order": "none", "covalent_groups_of_non_metals_per_formula_unit": {"NH4": 1, "C6H5O7": 1, "H2O": 2}, "dimensions_of_bonding": 2, "is_polar": true, "nearest_neighbours_Å": {"H–O": 0.98, "N–H": 1.02, "H–C": 1.09, "C–O": 1.25, "Cd–O": 2.27}, "neighbours": {"N": "4 H (1 at 1.02, 1 at 1.03 and 2 at 1.04 Å)", "H1": "1 N at 1.04 Å, facing 1 O at 1.72 Å (N–H···O 166°)", "H2 and H3": "1 N at 1.02 to 1.03 Å, facing 1 O at 2.02 to 2.12 Å (N–H···O 136 to 157°)", "H4": "1 N at 1.04 Å, facing 1 O at 1.78 Å (N–H···O 168°)", "H5, H9 and H13": "1 O at 0.98 to 0.99 Å, facing 1 O at 1.79 to 1.86 Å (O–H···O 142 to 165°)", "H6, H8, H11 and H12": "1 C at 1.09 to 1.10 Å", "H7 and H10": "1 O at 0.98 Å, facing 1 O at 1.72 to 1.73 Å (O–H···O 162 to 164°)", "Cd": "8 O at 2.27 to 2.58 Å", "C1, C3 and C5": "2 O at 1.25 to 1.27 Å (122° apart) and 1 C at 1.51 to 1.54 Å", "C2 and C6": "2 H at 1.09 to 1.10 Å (107° apart) and 2 C at 1.51 to 1.53 Å (C–C–C 112 to 121°)", "C4": "1 O at 1.44 Å and 3 C (2 at 1.53 and 1 at 1.54 Å)", "O1, O2 and O8": "1 C at 1.25 to 1.27 Å and 1 Cd at 2.34 to 2.58 Å (C–O–Cd 87 to 98°)", "O3": "1 C at 1.26 Å", "O4": "1 H at 0.99 Å, 1 C at 1.44 Å and 1 Cd at 2.40 Å (C–O–Cd 109°)", "O5": "2 H at 0.98 Å (103° apart)", "O6": "1 C at 1.26 Å and 1 Cd at 2.27 Å (C–O–Cd 131°)", "O7": "2 H at 0.98 Å (101° apart) and 1 Cd at 2.37 Å", "O9": "1 C at 1.26 Å and 2 Cd at 2.40 Å"}, "shortest_distances_of_other_pairs_Å": {"Cd–C": 2.76}, "lowest_mixture_of_other_formulas": [{"formula": "H2O", "space_group": "R-3", "share_of_atoms": 0.4, "formation_energy_eV_per_atom": -1.067, "structure_is_from": "the Materials Project"}, {"formula": "(NH4)2CO3·H2O", "space_group": "Pnma", "share_of_atoms": 0.283, "formation_energy_eV_per_atom": -0.855, "structure_is_from": "OQMD"}, {"formula": "CdCO3", "space_group": "R-3c", "share_of_atoms": 0.167, "formation_energy_eV_per_atom": -1.547, "structure_is_from": "the Materials Project"}, {"formula": "C", "share_of_atoms": 0.15}], "energy_above_that_mixture_meV_per_atom": 82}, "measured": ["The calculation began from the structure of COD 4309120 (Inorganic Chemistry, 2005, doi:10.1021/ic050286e).", "Measured: volume 9.04 Å³/atom (298 K, diffraction)."], "structure": {"cell": {"a": 6.899, "b": 8.326, "c": 9.639, "beta": 110.02}, "sites": [["N", "2a", 0.0049, 0.0105, 0.2723], ["H", "2a", 0.0693, 0.049, 0.3814], ["H", "2a", 0.0688, 0.6069, 0.7899], ["H", "2a", 0.1218, 0.9736, 0.2374], ["H", "2a", 0.0998, 0.4185, 0.7343], ["H", "2a", 0.0879, 0.6998, 0.107], ["H", "2a", 0.1271, 0.5293, 0.3671], ["H", "2a", 0.1188, 0.7228, 0.5224], ["H", "2a", 0.2372, 0.3571, 0.3184], ["H", "2a", 0.2362, 0.7951, 0.674], ["H", "2a", 0.3723, 0.1692, 0.183], ["H", "2a", 0.441, -0.0078, 0.5755], ["H", "2a", 0.4617, 0.6822, 0.4472], ["H", "2a", 0.459, 0.5989, 0.6852], ["Cd", "2a", 0.4175, 0.8757, 0.0633], ["C", "2a", 0.032, 0.9457, 0.8492], ["C", "2a", 0.1669, 0.4732, 0.2778], ["C", "2a", 0.2988, 0.1877, 0.6431], ["C", "2a", 0.3166, 0.5804, 0.2348], ["C", "2a", 0.3748, 0.5017, 0.1102], ["C", "2a", 0.4902, 0.1079, 0.6293], ["O", "2a", 0.073, 0.0292, 0.9645], ["O", "2a", 0.155, 0.8388, 0.8349], ["O", "2a", 0.1301, 0.1477, 0.5476], ["O", "2a", 0.2183, 0.7321, 0.184], ["O", "2a", 0.2592, 0.7458, 0.5891], ["O", "2a", 0.311, 0.2927, 0.7405], ["O", "2a", 0.4082, 0.0696, 0.2407], ["O", "2a", 0.3812, 0.3518, 0.102], ["O", "2a", 0.4233, 0.592, 0.0218]], "relaxed_in": "r²SCAN+rVV10", "before_relaxation": {"source": "a measured one from the Crystallography Open Database", "space_group": "P2_1", "cell": {"a": 7.035, "b": 8.484, "c": 9.686, "beta": 110.28}, "sites": [["N", "2a", 0.0069, 0, 0.2763], ["H", "2a", 0.062, 0.0342, 0.359], ["H", "2a", 0.064, 0.5922, 0.784], ["H", "2a", 0.09, 0.9362, 0.252], ["H", "2a", 0.091, 0.4272, 0.735], ["H", "2a", 0.119, 0.7002, 0.116], ["H", "2a", 0.122, 0.5242, 0.333], ["H", "2a", 0.149, 0.7342, 0.532], ["H", "2a", 0.234, 0.3822, 0.308], ["H", "2a", 0.268, 0.8052, 0.669], ["H", "2a", 0.389, 0.1372, 0.186], ["H", "2a", 0.441, 0.0212, 0.575], ["H", "2a", 0.473, 0.6732, 0.445], ["H", "2a", 0.474, 0.5892, 0.692], ["Cd", "2a", 0.4117, 0.8694, 0.0572], ["C", "2a", 0.0233, 0.9444, 0.8525], ["C", "2a", 0.1726, 0.4743, 0.2743], ["C", "2a", 0.3067, 0.194, 0.6434], ["C", "2a", 0.32, 0.5814, 0.2324], ["C", "2a", 0.3852, 0.5021, 0.1121], ["C", "2a", 0.4931, 0.1116, 0.6297], ["O", "2a", 0.0683, 0.0288, 0.9645], ["O", "2a", 0.137, 0.8355, 0.8401], ["O", "2a", 0.1414, 0.159, 0.5471], ["O", "2a", 0.2219, 0.7285, 0.179], ["O", "2a", 0.2523, 0.7429, 0.588], ["O", "2a", 0.3217, 0.2939, 0.7429], ["O", "2a", 0.4047, 0.0649, 0.235], ["O", "2a", 0.4093, 0.3575, 0.1148], ["O", "2a", 0.4187, 0.5875, 0.0177]]}}, "notes_on_the_results": {"notes": ["DFT reaches this structure both by itself and after a learned potential has taken the relaxation's first steps. No distortion of lower symmetry was looked for, except any that an order of spins or orbitals brings, so the crystal may be unstable against one.", "Through its 8 O, Cd shares corners with 2 Cd. That count leaves out N and C.", "The strongest bonds, judged by their lengths, form layers and separate NH₄ and H₂O groups, and the shortest contact between those is H–O at 1.72 Å. Between atoms other than H it is O–O at 2.68 Å.", "The relaxed crystal is itself among the listed phases, and the Materials Project or the COD lists a sample in its space group.", "No moments survive from a start with parallel spins.", "The band gap is indirect, from a point near k = (0.3, 0, −0.37) to Γ. The least direct gap lies at Γ. Here k is in the reciprocal axes of the conventional cell."]}, "run_times": {"relaxation_and_ground_state": ["The learned potential PET-MAD, first guess at the structure, which DFT may not use (60 atoms): 52 s on 4 vCPUs (AMD EPYC).", "r²SCAN+rVV10 single point, 2 runs (60 atoms, 24 k-points, spin-polarised): 21 to 35 s each on 16 vCPUs (AMD EPYC).", "r²SCAN+rVV10 relaxation, 3 runs (60 atoms): from 33 s (72 k-points, 2 steps) to 45 s (24 k-points, 11 steps) on 16 vCPUs (AMD EPYC), summing to 1.9 min.", "r²SCAN+rVV10 single point with band energies, 2 runs (60 atoms, 24 k-points): 43 s (bands at 24 k-points) and 46 s (bands at 74 k-points) on 16 vCPUs.", "Together these used 72 vCPU-minutes."]}}